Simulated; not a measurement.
{"film": "amorphous InGaZnO₄ (cooled at 3 K/ps)", "defect": "one added H", "method": "Plane-wave PAW DFT in VASP 6.6.1, with the potentials In_d, Ga_d_GW, Zn, O and H, at 450 eV, in a periodic amorphous cell of about 72 metal atoms, made self-consistent at the one k-point (¼, ¼, ¼). Each run begins with a rough one in PBEsol, which in a charged cell gives a BRMIX warning, as it starts from neutral atoms. Every run is a single point at a structure that r²SCAN relaxed in our DFT code, in a cell that a learned potential had quenched. A defect's structure is a minimum from a search about one site. It needn't be the lowest there, nor its charge the stable one. The cell has one defect for about 100 O, and a uniform background cancels any charge. Its O are matched to the perfect film's by the least movement, which also names any vacant site, and a distance from the defect is from the nearest of that site and its H. The O K edge is the absorption of X-rays by one O's 1s electron, in the dipole approximation, as the mean of three polarisations. The cell is made self-consistent, without spin, with a whole 1s electron or half of one taken from that O and from the cell, in the meta-GGA r²SCAN or LAK. With that density held, the empty levels are found at four special k-points. A line's energy is its level, plus the cost in total energy of the whole hole in the same functional, plus one constant for each method, which puts crystalline ZnO's highest peak at 537.6 eV, the median of seven published spectra, which span 1.1 eV. Lines are Gaussians, 1 eV wide at half height, and there are no vibrations or excitations of a second electron. Everything is for 528 to 548 eV. The edge is where the cross-section first reaches 0.25 Mb, the mean energy is weighted by it, and a peak is a maximum that stands out by 3% of the highest. An initial-state shift is the depth of r²SCAN's 1s level with no hole, less the mean in the perfect cell. For that, the levels of the half of the atoms that lie furthest from the defect are aligned with the perfect cell's. The O is the hydroxyl's, or at a vacancy the one within 4 Å whose level the vacancy changes most, up or down. It's compared with the O at the same site of the perfect film. A film's spectrum would be the mean over all its O. The initial-state shifts aren't corrected for the charged defect's periodic images or background. In, Ga and Zn count as bonded to O within 2.65, 2.35 and 2.5 Å, and to H within 2.45, 2.2 and 2.25, and H to O within 1.3.", "film's_making": "The film is modelled by 8 cubic, periodic and stoichiometric cells of 168 atoms, with no surface and no hydrogen of their own. A learned potential cooled each from a melt, at 3 K/ps from 1,900 to 700 K, at no pressure. r²SCAN relaxed the cells to zero pressure, though a cube keeps a shear stress of about 1 GPa, and aged them: it put a vacancy (neutral, and +2) or a proton at each O, or a hydride beside each metal atom, relaxed, undid that and relaxed again, and kept any form that was over 0.04 eV lower with no O–O or metal–metal bond. A wider search can still find lower ones. A sputtered or ALD film isn't made so, and its structure may differ.", "known_errors": "At three sites in r²SCAN with a whole hole, a 3×3×3 mesh in place of the four k-points changed the cross-section by 1% on average, and moved the edge and peaks by at most 0.1 eV, though a faint peak can come or go. No larger cell was tried, and no second code has repeated a spectrum.", "lab_check": "Six measured peaks of crystalline β-Ga₂O₃, In₂O₃ and Mg(OH)₂ were compared with our nearest ones. On the scale that we had fixed beforehand, from the highest peaks of ZnO and MgO, r²SCAN's with a whole hole were 1.0 eV off on average, or 30% of the peaks' spacing, which misses our bar of 15%. That matched different peaks of MgO, so after seeing the spectra we set the scale here on ZnO alone. On it the miss is 0.5 eV (15%) with a whole hole in either functional, which is no fresh test. Half a hole does as well on the oxides, but gives no separate first peak in the hydroxide. The heights weren't checked, and we found no measured spectrum of a film like these or of a defect.", "series": "O K edges: added H atoms in amorphous InGaZnO₄ (cooled at 3 K/ps)", "cell": {"name": "cell 5, site 112", "atoms_with_no_defect": "In24 Ga24 Zn24 O96", "side_Å": 12.88, "film's_density_g/cm³": 5.88}, "charge": "+1", "hydrogen_is": "a hydroxyl", "atoms_within_4_Å_of_the_defect_or_described_below,_by_their_numbers_in_this_cell,_xyz_in_Å": "H 168: 0.00 0.00 0.00; O 142: -0.15 -0.96 -0.04; O 128: 1.19 1.96 -0.57; Zn 62: -2.07 -1.15 -0.74; Zn 53: -0.67 -1.74 1.81; In 12: 2.09 -1.63 0.01; O 131: -1.36 1.99 1.14; O 146: 1.44 -1.24 2.08; Zn 48: 0.54 2.50 1.26; Zn 68: 0.59 -0.29 -2.95; O 104: -1.30 -0.44 -2.72; O 105: 2.05 -1.16 -1.97; O 108: 0.46 1.47 3.01; O 112: -3.27 0.41 -1.07; Ga 31: -2.13 1.07 2.52; O 94: -2.58 -2.16 0.87; Ga 26: 1.88 0.33 2.93; O 99: -1.72 -0.68 3.04; In 1: -2.73 2.46 -0.26; In 15: 0.17 3.29 -1.87; O 113: -1.84 2.56 -2.16; O 135: 3.16 1.07 1.88", "O": "atom 142", "is": "a hydroxyl's O", "neighbours_(and_how_many_O_each_metal_has)": "Zn at 2.05 Å (5 O), Zn at 2.08 Å (5 O), In at 2.34 Å (5 O); H at 0.973 Å", "from_the_defect_Å": 0.97, "in_the_perfect_film": "Zn at 2.00 Å (5 O), Zn at 2.02 Å (5 O), Zn at 2.05 Å (4 O), In at 2.18 Å (5 O)", "moved_from_there_Å": 0.87, "initial-state_shift_in_r²SCAN_eV": 0.85, "of_which_the_change_from_the_perfect_film_eV": 1.05, "absorption_in_the_perfect_film": {"cross-section_in_Mb_at_every_0.5_eV_from_528_eV": {"r²SCAN, whole hole": "0.00 0.00 0.00 0.00 0.00 0.02 0.06 0.18 0.38 0.57 0.76 0.88 0.92 0.87 0.79 0.74 0.68 0.67 0.76 0.88 0.94 0.92 0.78 0.64 0.54 0.45 0.40 0.37 0.36 0.34 0.35 0.36 0.37 0.37 0.38 0.38 0.36 0.35 0.38 0.41 0.39", "r²SCAN, half a hole": "0.00 0.00 0.00 0.00 0.02 0.06 0.13 0.26 0.39 0.52 0.71 0.91 0.94 0.82 0.78 0.79 0.79 0.80 0.86 1.01 1.13 1.14 1.07 0.92 0.74 0.61 0.52 0.48 0.44 0.43 0.44 0.44 0.44 0.45 0.45 0.42 0.41 0.44 0.48 0.46 0.43", "LAK, whole hole": "0.00 0.00 0.00 0.00 0.01 0.03 0.09 0.22 0.44 0.63 0.78 0.82 0.84 0.83 0.77 0.70 0.63 0.63 0.74 0.86 0.92 0.90 0.75 0.61 0.51 0.43 0.38 0.36 0.35 0.33 0.34 0.36 0.36 0.36 0.38 0.38 0.35 0.35 0.39 0.40 0.38"}, "peaks_in_eV_(and_Mb)": {"r²SCAN, whole hole": "533.9 (0.92), 538.1 (0.95), 545.3 (0.39)", "r²SCAN, half a hole": "533.8 (0.96), 538.2 (1.14), 547.0 (0.48)", "LAK, whole hole": "534.1 (0.84), 538.1 (0.92), 545.3 (0.38)"}, "edge_eV": {"r²SCAN, whole hole": 531.7, "r²SCAN, half a hole": 531.47, "LAK, whole hole": 531.57}, "mean_energy_eV": {"r²SCAN, whole hole": 538.52, "r²SCAN, half a hole": 538.75, "LAK, whole hole": 538.48}}, "absorption_with_the_defect": {"cross-section_in_Mb_at_every_0.5_eV_from_528_eV": {"r²SCAN, whole hole": "0.00 0.00 0.00 0.00 0.00 0.00 0.00 0.00 0.02 0.07 0.16 0.31 0.54 0.78 1.00 1.17 1.35 1.50 1.35 1.08 0.86 0.74 0.68 0.58 0.55 0.54 0.48 0.42 0.39 0.38 0.39 0.42 0.48 0.50 0.47 0.42 0.39 0.39 0.42 0.39 0.37", "r²SCAN, half a hole": "0.00 0.00 0.00 0.00 0.00 0.00 0.00 0.01 0.03 0.07 0.15 0.26 0.32 0.38 0.55 0.78 1.02 1.20 1.31 1.30 1.23 1.18 1.01 0.87 0.88 0.83 0.70 0.58 0.52 0.50 0.49 0.55 0.58 0.56 0.53 0.49 0.47 0.50 0.48 0.44 0.42", "LAK, whole hole": "0.00 0.00 0.00 0.00 0.00 0.00 0.00 0.00 0.03 0.09 0.18 0.34 0.60 0.87 1.04 1.14 1.31 1.50 1.33 1.02 0.81 0.68 0.63 0.55 0.51 0.51 0.47 0.41 0.38 0.37 0.37 0.39 0.45 0.49 0.48 0.43 0.39 0.39 0.41 0.39 0.37"}, "peaks_in_eV_(and_Mb)": {"r²SCAN, whole hole": "536.5 (1.50), 544.4 (0.50)", "r²SCAN, half a hole": "537.2 (1.32), 544.0 (0.58)", "LAK, whole hole": "536.5 (1.50), 544.6 (0.50)"}, "edge_eV": {"r²SCAN, whole hole": 533.34, "r²SCAN, half a hole": 533.44, "LAK, whole hole": 533.26}, "mean_energy_eV": {"r²SCAN, whole hole": 539.18, "r²SCAN, half a hole": 539.88, "LAK, whole hole": 539.11}}, "change_from_the_perfect_film_eV": {"edge": {"r²SCAN, whole hole": 1.64, "r²SCAN, half a hole": 1.97, "LAK, whole hole": 1.7}, "mean energy": {"r²SCAN, whole hole": 0.67, "r²SCAN, half a hole": 1.12, "LAK, whole hole": 0.63}}, "run_times": ["r²SCAN ground state, with core levels and field gradients, in VASP, 2 runs (168 to 169 atoms): 553 to 863 s each on 16 vCPUs (AMD EPYC, Intel Xeon).", "r²SCAN single point with a core hole, and its absorption at that density, in VASP, 2 runs (168 to 169 atoms): 2,752 to 2,822 s each on 16 vCPUs (AMD EPYC, Intel Xeon).", "r²SCAN single point with half a core hole, and its absorption at that density, in VASP, 2 runs (168 to 169 atoms): 1,909 to 2,957 s each on 16 vCPUs (AMD EPYC, Intel Xeon).", "LAK single point with a core hole, and its absorption at that density, in VASP, 2 runs (168 to 169 atoms): 2,051 to 4,356 s each on 16 vCPUs (AMD EPYC, Intel Xeon).", "LAK ground state, with core levels and field gradients, in VASP, 2 runs (168 to 169 atoms): 491 to 1,425 s each on 16 vCPUs (AMD EPYC, Intel Xeon)."]}